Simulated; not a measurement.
{"formula": "Pd3Se4", "space_group": "Fd-3m", "property": "electron–phonon coupling and superconductivity", "method": {"name": "Harmonic phonons and their coupling to the electrons by linear response in r²SCAN, without spin–orbit coupling, and then the isotropic Eliashberg equations, with an assumed μ* of 0.13, the conventional value (arXiv:cond-mat/9604124), which we take at the phonons' root mean square energy", "program": "dft", "known_error": "In our tests on 39 superconductors it gave 0.3 to 5.5 times the measured transition temperature, and typically 1.3 times, on 20 its λ was typically 1.5 times the value inferred from experiment, and a few metals that hardly superconduct, or don't, got transitions of up to 12 K."}, "notes": ["The mesh of phonons stands for a supercell 15 Å wide. The electrons' smearing of 0.4 eV, with which the phonons were calculated, can hide a weak charge-density wave. For the sums over the Fermi surface, the phonons and their coupling were interpolated onto a much denser mesh.", "Spin fluctuations are left out, and if they are strong here they would lower the transition, or remove it.", "A transition temperature of zero means that none was found down to 0.1 K.", "Our own script gets the gap at 0 K, which is Δ and not 2Δ, from the isotropic transition by Mitrović's fit, the coherence length from that gap, and the penetration depth from λ and the plasma energy, as means over directions for a crystal without defects."], "caution": "Some of these results are doubtful; see the notes after them.", "structure": {"origin_choice": 2, "cell": {"a": 10.547}, "sites": [["Pd", "8a", 0.125, 0.125, 0.125], ["Pd", "16d", 0.5, 0.5, 0.5], ["Se", "32e", 0.2602, 0.2602, 0.2602]], "relaxed_in": "r²SCAN", "starting_structure": "a calculated one from the Alexandria database"}, "values": {"electron_phonon_coupling_lambda": 0.4, "lambda_by_the_element_that_moves": {"Pd": 0.19, "Se": 0.22}, "three_lowest_branches_share_of_lambda_percent": 27, "most_strongly_coupled_share_of_the_zone_that_gives_half_of_lambda_percent": 46, "superconducting_temperature_K": 0.19, "superconducting_temperature_at_other_mu_star_K": {"0.10": 0.46, "0.16": 0}, "superconducting_temperature_anisotropic_K": 0.2, "superconducting_temperature_by_mcmillans_formula_K": 0.25, "superconducting_temperature_by_allen_and_dynes_formula_K": 0.25, "superconducting_gap_meV": 0.029, "london_penetration_depth_nm": 84, "coherence_length_nm": 1900, "sommerfeld_coefficient_with_phonon_enhancement_mJ_per_K2_per_mol_of_formula_units": 11, "states_of_both_spins_at_fermi_level_per_eV_per_atom": 0.46, "plasma_energy_eV": 2.8, "root_mean_square_fermi_speed_1e6_m_per_s": 0.37, "coupling_weighted_logarithmic_mean_phonon_energy_meV": 11, "coupling_weighted_root_mean_square_phonon_energy_meV": 16, "lambda_times_mean_square_phonon_energy_meV2": 100, "phonon_energy_below_which_half_of_lambda_lies_meV": 13, "highest_phonon_energy_meV": 30}, "ground_state": {"method": "r²SCAN", "program": "dft", "energy_above_hull_meV_per_atom": 36, "magnetic_order": "none"}, "notes_on_the_results": {"notes": ["The anisotropic transition temperature is from equations that let the gap vary over the Fermi surface, and follow the density of states away from the Fermi level. At a quarter of that temperature, the middle 90% of the states at the Fermi level have gaps of 0.024 to 0.036 meV, a spread of 38% of their mean. With a transition under 1 K, that spread is unsure, and isn't among the values.", "With an eighth of the points on the mesh for the Fermi surface, λ comes out within 1%, and the transition within 0.1 K. The full mesh's density of states is within 3% of the converged one. The phonons' own mesh wasn't refined.", "The remaining notes are on the crystal's structure and ground state.", "An estimate puts this formula's other structure higher. It rests on a stored DFT result in the DFT code's r²SCAN+rVV10, shifted by a fit to the scale of the DFT code's r²SCAN. Only the shift depends on a structure that a learned potential relaxed."]}, "run_times": {"this_property": ["r²SCAN single point, 2 runs (14 atoms): 10 s (3×3×3 k-mesh) and 36 s (7×7×7 k-mesh) on 4 vCPUs (Intel Xeon).", "r²SCAN relaxation (14 atoms, 5×5×5 k-mesh, 2 steps): 27 s on 4 vCPUs (Intel Xeon).", "r²SCAN DFPT electron–phonon coupling with its ground state, Boltzmann resistivity and Eliashberg equations (14 atoms, 4×4×4 k-mesh, 2×2×2 q-mesh, 12×12×12 fine k- and q-mesh): 12 min on 60 vCPUs (Intel Xeon).", "Together these used 12 vCPU-hours."]}}